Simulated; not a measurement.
{"property": "segregation of a dopant, solute or vacancy to a planar fault", "host": "Al", "host_structure": "fcc", "fault": "coherent twin boundary on (1 1 1)", "guest": "Cr on a site of Al", "series": ["Guests on sites of Al at the coherent twin boundary on (1 1 1) in fcc Al"], "definition": "A segregation energy is that of the cell with the guest at a site, less that with it at the reference, 9.2 Å from the fault's middle. A negative one means that the fault binds the guest.", "method": "r²SCAN, with plane waves and PAW, in a fixed periodic cell of 192 sites, in which the faults lie 19 Å apart and the guest 9.8 Å from its images. The learned potential PET-MAD, which knows no charge, relaxed 15 starts, with the guest or its neighbours pushed off each site. r²SCAN relaxed every atom, from each ideal site, keeping each start's symmetry. The plane waves faded out smoothly about a cutoff of 480 eV, with Gaussian smearing of 0.2 eV, and energies are taken to zero width. It was relaxed on 4×4×1 k-points, and its energy is on 10×10×2. The DFT code's search for lower electronic states ran on each final structure, on the coarser mesh, and included magnetic ones. PBEsol and RPBE repeated the main sites as single points on r²SCAN's structures, at 390 and 390 eV. The structures were scaled by 1.005 for PBEsol and 1.018 for RPBE, which brings the pure host to that functional's own volume. There is no spin–orbit coupling, and no vibration or temperature. Neighbours are listed out to 3.45 Å, or to 1.22 times the nearest one's distance if that is more.", "known_errors": "No segregation energy has been checked directly. The changes that they imply in an intrinsic fault's energy missed their check against four measured alloys of Cu and Ag, with 5 to 10% of solute: all fell, as measured, but the median error was 75% (8 mJ/m²), and the three of Cu fell too far. Wider or longer cells, or denser k-meshes, moved the energies of ten substitutional solutes in nonmagnetic elemental metals by 0.005 eV (5%) on average, and at most by 0.02. Larger cells weren't tried in compounds. A search with three times the starts and no symmetry changed one of 13 cases drawn at random, none of them an interstitial, by over 0.01 eV. That was Ni in TiN, by 0.06, which can leave its site in several directions. A metal's expansion is an estimate, corrected by the finer mesh's stress and a guessed stiffness, and can differ by 0.05 Å from its relaxed structure's.", "doubts": ["Some of these results are doubtful; see the notes after them."], "segregation_energy_on_the_site_nearest_the_fault's_middle_eV": {"r2SCAN": 0.033, "PBEsol": 0.031, "RPBE": 0.031}, "agreement": "The methods agree on the sign. They span 0.002, or 6% of their mean size.", "lowest_site_near_the_fault": {"height_ang": -4.63, "segregation_energy_eV": {"r2SCAN": 0.018, "PBEsol": 0.027, "RPBE": 0.022}}, "sites": [{"height_ang": 0.0, "segregation_energy_eV": {"r2SCAN": 0.033, "PBEsol": 0.031, "RPBE": 0.031}, "r2SCAN": {"without_the_guest": {"stacking": "hexagonal", "neighbours_ang": "6 Al at 2.825, 6 Al at 2.843"}, "neighbours_ang": "6 Al at 2.786, 6 Al at 2.791", "move_off_the_site_ang": 0.0, "moment_muB": 2.95, "segregation_on_the_coarser_mesh_eV": 0.001}}, {"height_ang": -2.33, "segregation_energy_eV": {"r2SCAN": 0.072, "PBEsol": 0.147, "RPBE": 0.116}, "r2SCAN": {"without_the_guest": {"stacking": "cubic", "neighbours_ang": "9 Al at 2.824, 3 Al at 2.843"}, "neighbours_ang": "9 Al at 2.788, 3 Al at 2.802", "move_off_the_site_ang": 0.03, "moment_muB": 3.04, "segregation_on_the_coarser_mesh_eV": 0.019}}, {"height_ang": -4.63, "segregation_energy_eV": {"r2SCAN": 0.018, "PBEsol": 0.027, "RPBE": 0.022}, "r2SCAN": {"without_the_guest": {"stacking": "cubic", "neighbours_ang": "9 Al at 2.824, 3 Al at 2.829"}, "neighbours_ang": "3 Al at 2.774, 9 Al at 2.785", "move_off_the_site_ang": 0.01, "moment_muB": 2.95, "segregation_on_the_coarser_mesh_eV": -0.022}}, {"height_ang": -6.94, "segregation_energy_eV": {"r2SCAN": 0.034}, "r2SCAN": {"without_the_guest": {"stacking": "cubic", "neighbours_ang": "12 Al at 2.826"}, "neighbours_ang": "12 Al at 2.785", "move_off_the_site_ang": 0.0, "moment_muB": 2.97, "segregation_on_the_coarser_mesh_eV": 0.007}}, {"height_ang": -9.25, "role": "the reference", "stands_at_eV": 0.0, "r2SCAN": {"without_the_guest": {"stacking": "cubic", "neighbours_ang": "12 Al at 2.826"}, "neighbours_ang": "6 Al at 2.780, 6 Al at 2.785", "move_off_the_site_ang": 0.0, "moment_muB": 2.93}}], "change_in_the_fault's_energy_for_each_percent_of_those_sites_mJ_per_m2": {"about": "It's an estimate for dilute guests spread at random, with no segregation. One part sums the energies on the 5 atomic planes of Al nearest the fault, and is uncertain by about 3.9, from the reference alone. The other is from the clean fault's energies in the DFT code under biaxial strains of ±2%, as each per cent changes the lattice by −0.068%, taken as alike along all axes.", "r2SCAN": 4.9, "its_parts": {"from_the_sites": 4.9, "from_the_lattice": -0.1}}, "relaxation_volume_at_the_reference_from_the_cell's_pressure_r2SCAN_ang3": -3.2, "clean_fault_r2SCAN": {"energy_mJ_per_m2": 64.0, "expansion_along_the_normal_ang": 0.02, "volume_for_each_site_ang3": 15.99}, "perfect_crystal_r2SCAN": {"space_group": "Fm-3m (225)", "unstrained_cell_to_which_the_indices_refer": {"a_ang": 3.995, "b_ang": 3.995, "c_ang": 3.995, "alpha": 90.0, "beta": 90.0, "gamma": 90.0}, "bulk_modulus_at_fixed_shape_and_sites_GPa": 92}, "structures_r2SCAN": {"about": "The atoms are those nearest the guest, in Å from it, with z along the fault's normal.", "cell_ang": [[8.475, -4.893, 0.0], [0.0, 9.786, 0.0], [0.0, 0.0, 37.007]], "at_a_height_of_0.0_ang": ["Cr 0.000 0.000 0.000", "Al 1.383 2.419 0.000", "Al 2.786 -0.012 0.000", "Al -1.403 -2.407 0.000", "Al 1.403 -2.407 0.000", "Al -2.786 -0.012 0.000", "Al -1.383 2.419 0.000", "Al -1.391 0.803 -2.282", "Al -1.391 0.803 2.282", "Al 0.000 -1.607 -2.282", "Al 0.000 -1.607 2.282", "Al 1.391 0.803 -2.282", "Al 1.391 0.803 2.282", "Al -2.849 -1.645 -2.327", "Al -2.849 -1.645 2.327", "Al 2.849 -1.645 -2.327", "Al 2.849 -1.645 2.327", "Al 0.000 3.290 -2.327", "Al 0.000 3.290 2.327", "Al 4.218 0.802 -2.313", "Al 4.218 0.802 2.313", "Al -2.804 3.252 -2.313", "Al -2.804 3.252 2.313", "Al -1.414 -4.054 -2.313", "Al -1.414 -4.054 2.313", "Al 1.414 -4.054 -2.313", "Al 1.414 -4.054 2.313", "Al 2.804 3.252 -2.313", "Al 2.804 3.252 2.313", "Al -4.218 0.802 -2.313"], "at_the_reference": ["Cr 0.000 0.000 0.000", "Al 1.392 0.803 -2.269", "Al -1.392 -0.803 2.269", "Al 1.392 -0.803 2.269", "Al 0.000 -1.607 -2.269", "Al 0.000 1.607 2.269", "Al -1.392 0.803 -2.269", "Al 1.393 2.412 0.000", "Al 2.785 0.000 0.000", "Al -1.393 -2.412 0.000", "Al 1.393 -2.412 0.000", "Al -2.785 0.000 0.000", "Al -1.393 2.412 0.000", "Al 2.847 1.644 2.308", "Al -2.847 -1.644 -2.308", "Al 0.000 -3.288 2.308", "Al 2.847 -1.644 -2.308", "Al -2.847 1.644 2.308", "Al 0.000 3.288 -2.308", "Al -4.218 -0.803 2.300", "Al 2.805 3.251 -2.300", "Al -2.805 -3.251 2.300", "Al 4.218 0.803 -2.300", "Al -1.413 -4.055 -2.300", "Al 2.805 -3.251 2.300", "Al 1.413 -4.055 -2.300", "Al 4.218 -0.803 2.300", "Al -4.218 0.803 -2.300", "Al -1.413 4.055 2.300", "Al -2.805 3.251 -2.300"]}, "notes_on_the_results": {"doubts": ["The two farthest sites differ by 0.034 eV, or 47% of the largest energy near the fault, so the reference is that uncertain.", "In PBEsol the largest moments at the main sites are 2.04, 2.02, 2.31 and 2.08 μB, unlike r²SCAN's, so its energies are of another magnetic state."]}, "run_times": ["r²SCAN relaxation of the perfect crystal, in the DFT code (1 atoms): 9 s on 8 vCPUs (AMD EPYC).", "r²SCAN relaxation of a fault, with single points of it and of the perfect crystal, in the DFT code (16 atoms): 51 s on 16 vCPUs (AMD EPYC).", "a search of a guest's sites and forms on the learned potential PET-MAD (192 atoms): 71 s on 16 vCPUs (AMD EPYC).", "r²SCAN runs of the wide cell without a guest, in the DFT code, 2 runs (192 atoms): 42 to 69 s each on 16 vCPUs (AMD EPYC).", "r²SCAN relaxation and single point of a guest at one site, in the DFT code, 3 runs (192 atoms): 723 to 1,010 s each on 32 vCPUs (AMD EPYC 9755, Intel Xeon).", "r²SCAN relaxation and single point of a guest at one site, in the DFT code, 2 runs (192 atoms): 712 to 752 s each on 16 vCPUs (Intel Xeon 6975P-C).", "PBEsol search for the perfect crystal's volume, in the DFT code (1 atoms): 4 s on 8 vCPUs (AMD EPYC).", "PBEsol single points on r²SCAN's structures, in the DFT code, 4 runs (192 atoms): 469 to 1,215 s each on 16 vCPUs (Intel Xeon, Intel Xeon 6975P-C).", "RPBE search for the perfect crystal's volume, in the DFT code (1 atoms): 5 s on 8 vCPUs (AMD EPYC).", "RPBE single points on r²SCAN's structures, in the DFT code, 4 runs (192 atoms): 252 to 604 s each on 16 vCPUs (AMD EPYC, AMD EPYC 9755, Intel Xeon)."]}